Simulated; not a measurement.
{"formula": "Cs2PbMnF6", "space_group": "Fm-3m", "property": "refractive index and optical absorption", "method": {"name": "r²SCAN+U by independent particles, moved to HSE06's gap, without excitons, local fields, phonons or spin–orbit coupling", "program": "dft", "known_error": "We have no test on magnets, and in our tests on 54 other crystals with direct gaps over 1.2 eV, it missed the refractive index measured below the gap by 3% on average."}, "notes": ["In a magnet one shift for all transitions is crude, and those within an ion's own shell, which colour many such crystals, are missing. If p, d or f levels of Pb form a band edge, spin–orbit coupling mixes them, which can brighten a weak or forbidden transition, though not one that parity forbids.", "Spin–orbit coupling, which is left out, narrows the band gap by an estimated 0.80 eV, and may move the onsets by as much.", "The onsets share the error of HSE06's gap. In our tests on 44 magnetic insulators of 3d metals, HSE06 missed the measured gap, mostly an edge of absorption, by 0.7 eV on average, and was usually too wide.", "The remaining notes are on the crystal's structure and ground state.", "In our tests on five chlorides and bromides, the gap in r²SCAN with a U was up to 1.5 eV too narrow. We have tested no fluoride, whose gap may be several eV too narrow.", "With spin–orbit coupling a gap in r²SCAN+U is usually too narrow, so it needn't be nearer the real one than the gap without.", "r²SCAN+U can choose the wrong magnetic order, or give one to a crystal that really has none."], "caution": "Some of these results are doubtful; see the notes after them.", "values": {"refractive_index_at_long_wavelengths": 1.65, "electronic_permittivity": 2.71, "refractive_index_at_589_nm": 1.67, "abbe_number": 39, "onset_of_direct_absorption_at_1_per_μm_eV": 5.05, "onset_above_band_gap_eV": 0.2, "onset_of_direct_absorption_at_10_per_μm_eV": 5.3, "direct_absorption_at_589_nm_per_μm": 0, "efficiency_of_an_ideal_solar_cell_0.5_μm_thick_by_direct_absorption_percent": 0.0}, "structure": {"cell": {"a": 9.131}, "sites": [["Cs", "8c", 0.25, 0.25, 0.25], ["Pb", "4a", 0, 0, 0], ["Mn", "4b", 0.5, 0.5, 0.5], ["F", "24e", 0.2671, 0, 0]], "relaxed_in": "r²SCAN+U (U = 1.7 eV on Mn)", "starting_structure": "a guess, made by putting other elements into another crystal's structure, and relaxing or resizing it with learned potentials"}, "ground_state": {"method": "r²SCAN+U", "program": "dft", "energy_above_hull_meV_per_atom": 0, "magnetic_order": "antiferromagnetic"}, "notes_on_the_results": {"notes": ["Every transition is moved up by 0.87 eV, which makes the least direct gap 5.02 eV, as in HSE06. The band gap in HSE06 is 4.85 eV, and without phonons nothing is absorbed between the two.", "The transition across r²SCAN+U's least direct gap is forbidden or nearly so: its Kane energy 2|p|²/m is under 0.01 eV. The first transition at that point whose mean Kane energy is 1 eV or more lies 0.37 eV higher.", "The polarisations' onsets lie close together: their spread, from where one reaches 1 per μm to where all do, is 0.02 eV.", "Up to 12 eV, the mean ε₂, smoothed by 0.1 eV, has 5 peaks, of which the lowest in energy and the most prominent are 2.2 at 5.6 eV, 2.3 at 7.6 eV, 1.9 at 8.5 eV and 2.7 at 10.0 eV.", "The order of its spins splits polarisations that the given structure makes alike, so the spread of the onsets is unsure, and the birefringence may owe something to that order."]}, "run_times": {"this_property": ["HSE06 single point with band energies (20 atoms, 16 k-points, bands at 3 k-points, spin-polarised): 64 s on 16 vCPUs (Intel Xeon).", "r²SCAN+U single point with independent-particle optics (20 atoms, 108 k-points, 174 bands, k·p interpolation between the k-points, spin-polarised): 41 s on 16 vCPUs (Intel Xeon).", "r²SCAN+U single point with independent-particle optics (20 atoms, 108 k-points, 1 k-point for the optics, 50 empty bands, spin-polarised): 23 s on 16 vCPUs (Intel Xeon).", "Together these used 34 vCPU-minutes."]}}